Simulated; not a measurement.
{"formula": "HfIrGe", "space_group": "P-62m", "property": "electric field gradients and quadrupole couplings", "method": {"name": "r²SCAN", "program": "dft", "known_error": "These runs use's own PAW data, which differ from the ground state's."}, "notes": ["The gradients are for atoms at rest. Vzz is the tensor's principal value of largest size. A coupling is the size of eQVzz/h, for the isotope's tabulated quadrupole moment Q (Stone, IAEA, INDC(NDS)-0833, 2021). A site's number counts its element's sites in the structure's order.", "Spin–orbit coupling is left out, which can move the gradients at and beside Hf and Ir. In our tests it moved some heavy elements' by next to nothing, and Bi's in Bi₂Se₃ by over half."], "caution": "Some of these results are doubtful; see the notes after them.", "values": {"sites": {"Hf": {"Vzz_1e21_V_per_m2": -11.0, "asymmetry": 0.62, "isotope": "177Hf", "quadrupole_coupling_size_MHz": 900, "highest_NQR_line_MHz": 185}, "Ir1": {"Vzz_1e21_V_per_m2": 12.3, "asymmetry": 0.0, "Vzz_axis": "along c", "isotope": "191Ir", "quadrupole_coupling_size_MHz": 243, "highest_NQR_line_MHz": 121}, "Ir2": {"Vzz_1e21_V_per_m2": 35.6, "asymmetry": 0.0, "Vzz_axis": "along c", "isotope": "191Ir", "quadrupole_coupling_size_MHz": 702, "highest_NQR_line_MHz": 351}, "Ge": {"Vzz_1e21_V_per_m2": 2.71, "asymmetry": 0.12, "isotope": "73Ge", "quadrupole_coupling_size_MHz": 12.9, "highest_NQR_line_MHz": 2.14}}}, "structure": {"cell": {"a": 6.99, "c": 3.609}, "sites": [["Hf", "3f", 0.3934, 0, 0], ["Ir", "1a", 0, 0, 0], ["Ir", "2d", "1/3", "2/3", 0.5], ["Ge", "3g", 0.7359, 0, 0.5]], "relaxed_in": "r²SCAN", "starting_structure": "a calculated one from the Open Quantum Materials Database"}, "ground_state": {"method": "r²SCAN", "program": "dft", "energy_above_hull_meV_per_atom": 15, "magnetic_order": "none"}, "notes_on_the_results": {"notes": ["By Löwdin's projections in the DFT code, Ir1's d orbitals hold 7.96 electrons, and dxy + dx²−y² − (dxz + dyz)/2 − dz² is +0.02, with z along the axis of Vzz; Ir2's d orbitals hold 8.06 electrons, and dxy + dx²−y² − (dxz + dyz)/2 − dz² is +0.01, with z along the axis of Vzz. These counts move charge from anions to cations, so they compare only between sites with like neighbours, and to about 0.03 electron. A positive imbalance makes Vzz more positive, but uneven p orbitals, which aren't counted, often outweigh it.", "The gradient at Ir1 and Ir2 is less sure than the known error says.", "At Hf and Ge, a coarser mesh of k-points may change the gradient by up to a quarter, or by 0.04 × 10²¹ V/m² where it is small.", "The remaining notes are on the crystal's structure and ground state.", "The crystal lies 15 meV per atom above another structure of this formula, one from the Materials Project in space group Pnma."]}, "run_times": {"this_property": ["r²SCAN single point with electric field gradients (9 atoms, 3,312 k-points): 1.9 min on 4 vCPUs (Intel Xeon).", "r²SCAN single point with electric field gradients on a coarser k-mesh as a check (9 atoms, 1,458 k-points): 2.9 min on 4 vCPUs (Intel Xeon).", "r²SCAN single point (9 atoms, 686 k-points): 71 s on 4 vCPUs (Intel Xeon).", "Together these used 24 vCPU-minutes."]}}